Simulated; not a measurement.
{"formula": "CaZn3(CO3)4", "space_group": "R32", "property": "band gap", "method": {"name": "HSE06, without phonons or spin–orbit coupling, but for the values that name the coupling", "program": "dft"}, "notes": ["HSE06's band edges were sought on its k-mesh, at points where the ground state's bands lie at or near their edges, and where its own levels pointed to a narrower gap. So a place that symmetry doesn't fix is usually taken from those bands, and is only rough.", "Coordinates of k are in the reciprocal axes of the conventional cell."], "values": {"band_gap_eV": 6.0, "gap_type": "indirect", "valence_top_at": "zone-boundary point k = (0, 1, 0.5)", "conduction_bottom_at": "near k = (0, 0, 0.72)", "least_direct_gap_eV": 6.2, "least_direct_gap_at": "near k = (0, 0, 0.86)", "band_gap_with_spin_orbit_eV": 6.0}, "structure": {"cell": {"a": 9.53, "c": 7.807}, "sites": [["Ca", "3a", 0, 0, 0], ["Zn", "9d", 0.5379, 0, 0], ["C", "3b", 0, 0, 0.5], ["C", "9e", 0.4581, 0, 0.5], ["O", "9e", 0.5932, 0, 0.5], ["O", "9e", 0.8651, 0, 0.5], ["O", "18f", 0.0076, 0.2054, 0.1807]], "relaxed_in": "r²SCAN", "starting_structure": "a calculated one from the Alexandria database"}, "ground_state": {"method": "r²SCAN", "program": "dft", "energy_above_hull_meV_per_atom": 16, "band_gap_eV": 4.61, "magnetic_order": "none"}, "notes_on_the_results": {"notes": ["Spin–orbit coupling doesn't change the gap in r²SCAN on this structure, and so is taken not to change HSE06's."], "on_the_method": {"known_error": "In our tests on crystals other than halides to which it gave 4 to 6 eV, HSE06 missed 14 measured band gaps by 0.4 eV on average, nearly always too narrow, and 28 edges of absorption by as much, either way."}}, "run_times": {"this_property": ["HSE06 single point with band energies (20 atoms, 3×3×3 k-mesh, bands at 5 k-points): 25 s on 16 vCPUs (AMD EPYC).", "r²SCAN+SOC single point with band energies (20 atoms, 54 k-points, with a search for the band edges over many further k-points): 40 s on 16 vCPUs (AMD EPYC).", "Together these used 17 vCPU-minutes.", "Of these, the runs added for a study of the band edges with spin–orbit coupling (methods run: r²SCAN+SOC) used 11 vCPU-minutes.", "A calculation may also rest on runs that weren't added for it."]}}